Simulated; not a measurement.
{"formula": "Y7FeBr12", "space_group": "P-1", "property": "electric field gradients and quadrupole couplings", "method": {"name": "r²SCAN+rVV10", "program": "dft", "known_error": "In our tests on 74 crystals, none a known magnet or with a U, 83 quadrupole couplings lay typically 10% from the measured ones, but small ones can be far off, and in four salts with nearly degenerate d orbitals Fe's Mössbauer splittings were mostly 1.6 to 3 times too large."}, "notes": ["The gradients are for atoms at rest. Vzz is the tensor's principal value of largest size. A coupling is the size of eQVzz/h, for the isotope's tabulated quadrupole moment Q (Stone, IAEA, INDC(NDS)-0833, 2021). A site's number counts its element's sites in the structure's order.", "The gradients are those of the magnetic state, whose order, uneven filling of the orbitals or slight distortion can give a site a gradient or an asymmetry that the structure's symmetry forbids. Where it makes a site's atoms differ, the largest is given. An NQR line leaves out the hyperfine field of that order, which would split it.", "The remaining notes are on the crystal's structure and ground state.", "Without a U, the gap in r²SCAN+rVV10 of a compound with moments on an open d shell can be several times too narrow.", "r²SCAN+rVV10 can choose the wrong magnetic order, or give one to a crystal that really has none."], "caution": "Some of these results are doubtful; see the notes after them.", "structure": {"cell": {"a": 8.985, "b": 9.02, "c": 15.703, "alpha": 94.15, "beta": 94.15, "gamma": 107.16}, "sites": [["Y", "2i", 0.0246, 0.7378, 0.0513], ["Y", "2i", 0.0556, 0.1261, 0.1518], ["Y", "2i", 0.2055, 0.4126, 0.5133], ["Y", "2i", 0.2548, 0.2559, 0.745], ["Y", "2i", 0.2974, 0.0887, 0.988], ["Y", "2i", 0.449, 0.373, 0.3457], ["Y", "2i", 0.4747, 0.7614, 0.4487], ["Fe", "1a", 0, 0, 0], ["Fe", "1h", 0.5, 0.5, 0.5], ["Br", "2i", 0.0415, 0.4347, 0.1154], ["Br", "2i", 0.0686, 0.8433, 0.2364], ["Br", "2i", 0.113, 0.266, 0.3393], ["Br", "2i", 0.1411, 0.6911, 0.4625], ["Br", "2i", 0.1877, 0.1057, 0.5777], ["Br", "2i", 0.2216, 0.5382, 0.6957], ["Br", "2i", 0.2729, 0.9724, 0.8039], ["Br", "2i", 0.3101, 0.3888, 0.9164], ["Br", "2i", 0.3575, 0.8056, 0.035], ["Br", "2i", 0.3933, 0.2335, 0.1616], ["Br", "2i", 0.4201, 0.654, 0.263], ["Br", "2i", 0.4596, 0.0644, 0.3846]], "relaxed_in": "r²SCAN+rVV10", "starting_structure": "a guess, made by putting other elements into another crystal's structure, and relaxing or resizing it with learned potentials"}, "values": {"sites": {"Y1": {"Vzz_1e21_V_per_m2": -8.3, "asymmetry": 0.19}, "Y2": {"Vzz_1e21_V_per_m2": -4.71, "asymmetry": 0.33}, "Y3": {"Vzz_1e21_V_per_m2": -6.17, "asymmetry": 0.37}, "Y4": {"Vzz_1e21_V_per_m2": 0.34, "asymmetry": 0.9}, "Y5": {"Vzz_1e21_V_per_m2": -7.6, "asymmetry": 0.37}, "Y6": {"Vzz_1e21_V_per_m2": -6.79, "asymmetry": 0.24}, "Y7": {"Vzz_1e21_V_per_m2": -8.14, "asymmetry": 0.37}, "Fe1": {"Vzz_1e21_V_per_m2": 8.87, "asymmetry": 0.24}, "Fe2": {"Vzz_1e21_V_per_m2": 6.93, "asymmetry": 0.53}, "Br1": {"Vzz_1e21_V_per_m2": -10.2, "asymmetry": 0.98, "isotope": "79Br", "quadrupole_coupling_size_MHz": 76.0, "highest_NQR_line_MHz": 43.7}, "Br2": {"Vzz_1e21_V_per_m2": 4.25, "asymmetry": 0.54, "Vzz_axis": "towards a neighbouring Y", "isotope": "79Br", "quadrupole_coupling_size_MHz": 31.7, "highest_NQR_line_MHz": 16.6}, "Br3": {"Vzz_1e21_V_per_m2": -10.5, "asymmetry": 0.94, "Vzz_axis": "at 87° to its shortest bond (to Y)", "isotope": "79Br", "quadrupole_coupling_size_MHz": 78.4, "highest_NQR_line_MHz": 44.6}, "Br4": {"Vzz_1e21_V_per_m2": -10.4, "asymmetry": 0.92, "Vzz_axis": "at 88° to its shortest bond (to Y)", "isotope": "79Br", "quadrupole_coupling_size_MHz": 77.9, "highest_NQR_line_MHz": 44.1}, "Br5": {"Vzz_1e21_V_per_m2": 4.08, "asymmetry": 0.1, "Vzz_axis": "towards a neighbouring Y", "isotope": "79Br", "quadrupole_coupling_size_MHz": 30.5, "highest_NQR_line_MHz": 15.3}, "Br6": {"Vzz_1e21_V_per_m2": 4.52, "asymmetry": 0.18, "Vzz_axis": "towards a neighbouring Y", "isotope": "79Br", "quadrupole_coupling_size_MHz": 33.7, "highest_NQR_line_MHz": 16.9}, "Br7": {"Vzz_1e21_V_per_m2": 4.31, "asymmetry": 0.7, "Vzz_axis": "at 16° to its shortest bond (to Y)", "isotope": "79Br", "quadrupole_coupling_size_MHz": 32.2, "highest_NQR_line_MHz": 17.3}, "Br8": {"Vzz_1e21_V_per_m2": 4.15, "asymmetry": 0.35, "Vzz_axis": "towards a neighbouring Y", "isotope": "79Br", "quadrupole_coupling_size_MHz": 31.0, "highest_NQR_line_MHz": 15.8}, "Br9": {"Vzz_1e21_V_per_m2": -9.94, "asymmetry": 0.93, "Vzz_axis": "at 88° to its shortest bond (to Y)", "isotope": "79Br", "quadrupole_coupling_size_MHz": 74.2, "highest_NQR_line_MHz": 42.1}, "Br10": {"Vzz_1e21_V_per_m2": -9.9, "asymmetry": 0.96, "Vzz_axis": "at 88° to its shortest bond (to Y)", "isotope": "79Br", "quadrupole_coupling_size_MHz": 73.9, "highest_NQR_line_MHz": 42.3}, "Br11": {"Vzz_1e21_V_per_m2": 4.16, "asymmetry": 0.1, "Vzz_axis": "towards a neighbouring Y", "isotope": "79Br", "quadrupole_coupling_size_MHz": 31.0, "highest_NQR_line_MHz": 15.5}, "Br12": {"Vzz_1e21_V_per_m2": -10.4, "asymmetry": 0.94, "Vzz_axis": "at 87° to its shortest bond (to Y)", "isotope": "79Br", "quadrupole_coupling_size_MHz": 77.7, "highest_NQR_line_MHz": 44.2}}}, "ground_state": {"method": "r²SCAN+rVV10", "program": "dft", "energy_above_hull_meV_per_atom": 0, "magnetic_order": "ferrimagnetic", "kind_of_order_is_decided_in_this_method": false}, "notes_on_the_results": {"notes": ["By Löwdin's projections, Br12's p orbital along the axis of Vzz holds 1.88 electrons, and the two across it 1.78 each on average; Br3's p orbital along the axis of Vzz holds 1.88 electrons, and the two across it 1.78 each on average; Br4's p orbital along the axis of Vzz holds 1.88 electrons, and the two across it 1.78 each on average. These counts move charge from anions to cations, so they compare only between sites with like neighbours, and to about 0.03 electron. In our tests an imbalance of under 0.2 electron followed the gradient poorly.", "Where the asymmetry is near 1, Vzz's sign and axis say little.", "The remaining notes are on the crystal's structure and ground state.", "The crystal's relaxation began in space group R-3 with 20 atoms in the primitive cell, and didn't keep that symmetry.", "The magnetic order is undecided, since an order that lay near or below parallel spins in rougher runs has no final run on this structure."]}, "run_times": {"this_property": ["r²SCAN+rVV10 single point with electric field gradients (40 atoms, 108 k-points, spin-polarised): 11 min on 16 vCPUs (AMD EPYC).", "r²SCAN+rVV10 single point (40 atoms, 108 k-points, spin-polarised): 28 min on 16 vCPUs (Intel Xeon).", "Together these used 10 vCPU-hours."]}}